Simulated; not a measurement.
{"material": "amorphous SiO₂/largely crystalline HfO₂ with an oxide layer of 75% U and 25% Yb", "family": "dipole layers between amorphous silica and largely crystalline hafnia", "design": {"dopant": "U", "codopant": "Yb", "share": 25}, "added_cations_1e14_per_cm2": {"U": 5.44, "Yb": 1.81}, "method": "Learned potentials made this structure. NEP89 quenched the two films, and PET-MAD relaxed them, and then, with every mass set to 25 u, melted the middle of the stack at 5000 K, held it at 3200 K for 4.5 ps, cooled it to 1400 K in 9 ps and then to 100 K, and relaxed it. r²SCAN in VASP at 420 eV (PAW, Γ point, dipole correction) then relaxed it for up to 12 steps, towards 0.12 eV/Å. Atoms tagged 0 stayed where the potentials put them, and those tagged 2 moved as one body. A threshold shift is the vacuum step of a blank, which is the same stack with a layer of HfO₂, less this stack's. The learned potential is poor for open 4f shells, so it melted Lu in place of Yb, and only the DFT relaxation tells the two apart. There Yb is trivalent, with its 4f electrons held in the core, so their levels are left out of the gap. Our DFT code has no PAW file of Eu, Gd or Yb with 4f in the core, so VASP calculated these cells. The undoped ones are our DFT code's.", "check_against_measurements": "This method missed its check: for six elements, differences between mean shifts were 0.32 V off, where 0.25 was allowed and predicting no change gives 0.44. That supports a large change's direction, and not its size. The other quantities are unchecked. No measured shift was compared for U. No measured shift was compared for Yb.", "limits": "There is no silicon channel, gate metal or fixed charge, and the layer was put at the interface by hand. The potentials have no explicit long-range electrostatics. PET-MAD's energies favour large dipoles more than r²SCAN's do, so it probably exaggerates differences between layers. The slab's free faces can set its gap. The melt's height is fixed by an assumed volume for each oxide, which the added thickness mostly repeats.", "note": "This is one small glass. Its step scatters from glass to glass by 0.6 to 1.2 V, depending on the layer, so only the mean of many is a prediction. A state's shares are of its weight inside VASP's PAW spheres, and another division would give other shares.", "zero_of_the_shifts": "The blank only adds HfO₂ to HfO₂, which should shift nothing, yet its vacuum step lies 0.26 ± 0.05 V from that of the stack with no layer, for an unknown cause. So the zero of these shifts is unsure by about that much, and those from the blank were mostly more negative than the measured ones. This layer's mean shift is negative from the blank and positive from the stack with no layer, so the calculation doesn't show which way it moves a threshold.", "threshold_shift_of_all_cells_V": {"mean": -0.079, "standard_error": 0.065, "cells": 127, "mean_from_the_stack_with_no_layer": 0.186}, "r2SCAN": {"vacuum_step_hafnia_less_silica_eV": -2.412, "slab_gap_eV": 1.01, "highest_filled_state_shares": {"O": 0.92, "Si": 0.01, "Hf": 0.0, "U": 0.01, "Yb": 0.06}, "lowest_empty_state_shares": {"O": 0.02, "Si": 0.0, "Hf": 0.0, "U": 0.97, "Yb": 0.0}, "threshold_shift_V": 1.436, "largest_force_left_eV_per_angstrom": 0.226, "dopants": {"U": {"effective_coordination_number": 4.78, "oxygen_bond_angstrom": 2.038, "share_of_its_oxygens_on_Si": 0.27, "share_of_its_oxygens_on_Hf": 0.6}, "Yb": {"effective_coordination_number": 5.16, "oxygen_bond_angstrom": 2.187, "share_of_its_oxygens_on_Si": 0.64, "share_of_its_oxygens_on_Hf": 0.09}}, "Si_O_Si_bridges": 41, "oxygens_on_one_Si": 14, "O_O_bonds": 0}, "structure_from_the_learned_potentials": {"cell_angstrom": [10.5, 10.5, 30.0], "elements": "O O O O O O Si O Si Si Si O O O O O Si Si Si O O O O O O Si Si Si O O O Si O O O O Si O O O O Si O O O O Si Si O O Si Si O O Si O O O O O Si Si Si Si O O O Si O O O Si O O Hf O O Hf O Hf O O O Hf O Hf O O O O Hf O Hf Hf Hf Hf O O O O O O Hf O O O Hf O Hf O O O O Hf O O Hf Hf O O O Hf O O Hf O Hf O O O Hf Hf O O O Hf Hf O O O O Hf O O O O O O O O U U U O O O O U Yb O O O U O O O O O O U Yb O O", "tags": "10111001101101000101001001100010000101111001000010001111001111100101010121112212222122111221211121121122211112112222121221122112211122122111222111111111111111111111111111111", "positions_angstrom": [[8.015, 2.568, 9.827], [5.072, 6.774, 6.363], [6.649, 7.123, 10.76], [7.512, 2.788, 12.492], [9.485, 0.742, 12.191], [7.881, 7.636, 6.026], [1.552, 8.604, 6.368], [5.505, 9.368, 10.065], [3.105, 6.072, 9.474], [4.148, 9.952, 6.201], [6.544, 10.383, 10.703], [4.23, 7.288, 9.595], [2.979, 3.093, 6.27], [3.303, 2.496, 12.4], [3.766, 5.393, 8.093], [9.77, 1.144, 8.458], [4.413, 2.364, 6.502], [3.222, 9.075, 13.529], [8.202, 1.289, 8.861], [3.171, 5.077, 10.679], [1.189, 4.68, 7.852], [5.832, 3.13, 6.194], [10.154, 8.928, 12.134], [2.469, 7.542, 7.233], [9.342, 5.638, 5.305], [0.958, 8.56, 15.29], [3.077, 1.014, 11.819], [9.357, 4.074, 5.751], [6.7, 7.83, 8.217], [0.802, 9.751, 7.232], [1.519, 6.554, 9.384], [0.252, 5.694, 8.713], [4.373, 0.968, 5.653], [9.897, 6.681, 7.713], [2.63, 5.498, 5.77], [8.369, 5.542, 11.927], [3.447, 0.871, 8.655], [6.001, 1.372, 10.952], [0.444, 10.001, 9.911], [5.963, 4.021, 10.75], [10.126, 3.707, 12.351], [7.42, 2.819, 6.474], [1.883, 1.278, 8.472], [6.026, 4.429, 17.12], [0.444, 3.66, 5.664], [4.423, 2.023, 8.09], [1.805, 4.212, 6.395], [0.62, 0.262, 8.471], [2.431, 8.027, 12.512], [3.784, 10.035, 7.793], [9.432, 7.019, 6.172], [6.34, 7.835, 6.64], [3.794, 10.363, 12.728], [9.943, 5.035, 9.936], [5.748, 7.829, 9.609], [0.462, 6.187, 12.116], [8.34, 2.939, 5.065], [7.462, 1.465, 7.407], [2.094, 9.524, 14.65], [3.529, 0.769, 10.268], [7.075, 6.457, 12.173], [9.889, 5.113, 11.57], [1.653, 6.705, 13.069], [3.541, 6.37, 6.818], [8.438, 3.956, 7.15], [7.763, 10.453, 9.63], [2.795, 9.296, 5.496], [6.865, 2.765, 10.953], [5.598, 9.187, 6.076], [1.497, 0.62, 11.988], [0.24, 7.899, 5.629], [0.203, 10.337, 11.476], [7.965, 3.013, 22.916], [0.96, 1.1, 17.936], [0.072, 0.955, 19.643], [0.781, 4.155, 17.816], [7.964, 10.014, 22.917], [4.126, 1.259, 23.414], [2.589, 2.38, 16.125], [1.46, 6.508, 24.509], [8.008, 1.261, 24.874], [10.492, 6.51, 23.115], [10.492, 3.01, 23.117], [8.216, 2.953, 20.782], [2.755, 4.759, 24.885], [1.461, 3.008, 24.509], [5.326, 6.939, 17.19], [4.224, 10.062, 19.243], [6.618, 0.634, 20.458], [8.008, 4.76, 24.872], [6.715, 3.008, 24.503], [10.439, 1.738, 14.838], [9.378, 4.759, 23.401], [2.838, 3.105, 20.791], [4.307, 5.101, 17.809], [2.833, 10.159, 20.76], [0.314, 1.259, 24.929], [6.583, 6.409, 19.393], [3.519, 8.23, 21.133], [5.568, 1.258, 24.935], [3.785, 6.487, 19.224], [4.099, 1.376, 21.17], [1.461, 10.008, 24.509], [0.314, 4.76, 24.931], [2.714, 6.512, 22.928], [1.036, 6.796, 19.615], [2.559, 6.317, 20.81], [9.123, 4.665, 21.16], [7.454, 3.068, 17.233], [10.491, 10.008, 23.118], [6.129, 8.427, 21.044], [3.941, 3.145, 19.01], [5.239, 10.008, 23.122], [6.715, 6.507, 24.502], [2.755, 1.262, 24.886], [5.568, 8.257, 24.934], [0.713, 2.557, 16.68], [9.378, 1.259, 23.402], [1.613, 1.424, 20.828], [2.713, 3.013, 22.926], [7.966, 6.512, 22.916], [10.275, 4.954, 19.319], [6.807, 8.983, 15.717], [2.756, 8.261, 24.883], [4.127, 8.258, 23.412], [9.12, 8.351, 21.24], [0.053, 8.316, 18.574], [5.568, 4.758, 24.934], [8.007, 8.26, 24.871], [8.794, 1.334, 17.226], [5.092, 8.126, 19.385], [5.239, 1.527, 19.19], [0.314, 8.257, 24.931], [5.239, 3.008, 23.122], [9.286, 6.732, 18.826], [6.715, 10.007, 24.504], [9.379, 8.258, 23.401], [8.029, 0.541, 14.524], [9.115, 1.132, 21.294], [4.597, 3.759, 14.375], [5.239, 6.508, 23.12], [4.126, 4.758, 23.413], [2.713, 10.015, 22.927], [3.884, 4.775, 21.34], [0.951, 4.04, 14.99], [8.931, 8.533, 17.138], [6.753, 2.93, 19.414], [7.768, 6.357, 15.914], [3.209, 5.198, 16.313], [8.542, 4.506, 18.049], [7.8, 10.155, 16.862], [7.77, 9.598, 20.719], [8.588, 9.419, 13.408], [7.564, 7.547, 13.344], [4.405, 8.312, 14.249], [1.436, 4.512, 20.589], [1.191, 9.558, 19.838], [7.445, 6.466, 17.724], [4.422, 4.374, 12.072], [2.749, 5.519, 13.323], [9.982, 9.235, 14.89], [7.101, 9.805, 12.108], [2.782, 3.815, 14.672], [1.064, 8.402, 16.89], [6.762, 9.011, 18.587], [6.184, 1.277, 17.414], [1.01, 7.13, 14.517], [5.834, 5.833, 12.998], [9.241, 9.973, 19.113], [9.065, 2.42, 13.689], [5.829, 7.073, 14.876], [9.757, 2.802, 19.515], [8.193, 3.291, 15.362]]}, "structure_after_r2SCAN": {"cell_angstrom": [10.5, 10.5, 30.0], "elements": "O O O O O O Si O Si Si Si O O O O O Si Si Si O O O O O O Si Si Si O O O Si O O O O Si O O O O Si O O O O Si Si O O Si Si O O Si O O O O O Si Si Si Si O O O Si O O O Si O O Hf O O Hf O Hf O O O Hf O Hf O O O O Hf O Hf Hf Hf Hf O O O O O O Hf O O O Hf O Hf O O O O Hf O O Hf Hf O O O Hf O O Hf O Hf O O O Hf Hf O O O Hf Hf O O O O Hf O O O O O O O O U U U O O O O U Yb O O O U O O O O O O U Yb O O", "tags": "10111001101101000101001001100010000101111001000010001111001111100101010121112212222122111221211121121122211112112222121221122112211122122111222111111111111111111111111111111", "positions_angstrom": [[8.054, 2.499, 9.907], [5.072, 6.774, 6.363], [6.73, 6.937, 10.668], [7.72, 2.666, 12.613], [9.535, 0.583, 12.056], [7.881, 7.636, 6.026], [1.552, 8.604, 6.368], [5.559, 9.259, 10.172], [3.115, 6.044, 9.487], [4.148, 9.952, 6.201], [6.641, 10.266, 10.748], [4.25, 7.247, 9.615], [2.979, 3.093, 6.27], [3.36, 2.282, 12.482], [3.766, 5.393, 8.093], [9.77, 1.144, 8.458], [4.413, 2.364, 6.502], [3.334, 8.802, 13.586], [8.202, 1.289, 8.861], [3.212, 5.031, 10.684], [1.189, 4.68, 7.852], [5.832, 3.13, 6.194], [10.317, 8.795, 12.225], [2.469, 7.542, 7.233], [9.342, 5.638, 5.305], [1.041, 8.232, 15.36], [3.155, 0.805, 11.842], [9.357, 4.074, 5.751], [6.7, 7.83, 8.217], [0.802, 9.751, 7.232], [1.526, 6.524, 9.411], [0.252, 5.694, 8.713], [4.373, 0.968, 5.653], [9.897, 6.681, 7.713], [2.63, 5.498, 5.77], [8.418, 5.278, 11.904], [3.447, 0.871, 8.655], [6.128, 1.229, 11.174], [0.47, 9.918, 9.872], [6.066, 3.876, 10.89], [10.284, 3.49, 12.168], [7.42, 2.819, 6.474], [1.883, 1.278, 8.472], [6.345, 3.694, 17.01], [0.444, 3.66, 5.664], [4.423, 2.023, 8.09], [1.805, 4.212, 6.395], [0.62, 0.262, 8.471], [2.562, 7.726, 12.589], [3.784, 10.035, 7.793], [9.432, 7.019, 6.172], [6.34, 7.835, 6.64], [3.83, 10.107, 12.742], [9.931, 4.978, 9.88], [5.778, 7.751, 9.614], [0.504, 6.001, 12.089], [8.34, 2.939, 5.065], [7.462, 1.465, 7.407], [2.186, 9.186, 14.72], [3.593, 0.712, 10.271], [7.144, 6.244, 12.062], [9.948, 4.938, 11.497], [1.692, 6.44, 13.082], [3.541, 6.37, 6.818], [8.438, 3.956, 7.15], [7.752, 10.426, 9.585], [2.795, 9.296, 5.496], [6.985, 2.631, 11.119], [5.598, 9.187, 6.076], [1.569, 0.451, 11.98], [0.24, 7.899, 5.629], [0.286, 10.176, 11.444], [8.371, 2.222, 22.788], [1.362, 0.464, 17.811], [0.493, 0.232, 19.489], [0.958, 3.405, 17.64], [8.37, 9.223, 22.789], [4.532, 0.468, 23.286], [2.721, 1.803, 15.831], [1.867, 5.717, 24.381], [8.414, 0.47, 24.746], [10.899, 5.719, 22.987], [10.898, 2.219, 22.989], [8.588, 2.166, 20.682], [3.161, 3.968, 24.757], [1.867, 2.217, 24.381], [5.629, 6.333, 17.14], [4.596, 9.294, 19.148], [6.986, -0.081, 20.432], [8.414, 3.97, 24.744], [7.121, 2.217, 24.376], [10.65, 1.106, 14.582], [9.784, 3.968, 23.273], [3.228, 2.33, 20.674], [4.647, 4.328, 17.764], [3.204, 9.382, 20.649], [0.721, 0.468, 24.802], [6.878, 5.636, 19.257], [3.911, 7.457, 21.004], [5.975, 0.467, 24.807], [4.152, 5.71, 19.154], [4.485, 0.6, 21.052], [1.867, 9.217, 24.382], [0.72, 3.969, 24.803], [3.121, 5.721, 22.8], [1.403, 6.035, 19.552], [2.937, 5.526, 20.716], [9.51, 3.866, 21.074], [7.775, 2.333, 17.16], [10.897, 9.217, 22.99], [6.536, 7.651, 20.897], [4.328, 2.36, 18.897], [5.645, 9.218, 22.994], [7.121, 5.716, 24.375], [3.162, 0.471, 24.758], [5.974, 7.466, 24.806], [0.852, 1.826, 16.496], [9.784, 0.468, 23.274], [2.014, 0.659, 20.697], [3.119, 2.222, 22.798], [8.372, 5.721, 22.788], [10.62, 4.173, 19.222], [7.258, 8.556, 15.528], [3.162, 7.47, 24.755], [4.534, 7.467, 23.284], [9.536, 7.629, 21.065], [0.372, 7.517, 18.606], [5.974, 3.967, 24.806], [8.413, 7.469, 24.743], [9.253, 0.733, 17.08], [5.434, 7.34, 19.237], [5.619, 0.749, 19.117], [0.72, 7.466, 24.803], [5.645, 2.217, 22.994], [9.617, 5.932, 18.785], [7.121, 9.216, 24.376], [9.785, 7.467, 23.273], [8.145, 0.287, 14.396], [9.504, 0.331, 21.166], [4.701, 3.626, 14.326], [5.646, 5.717, 22.992], [4.532, 3.967, 23.285], [3.119, 9.224, 22.799], [4.259, 3.987, 21.228], [0.949, 3.429, 14.861], [9.196, 7.626, 17.111], [7.101, 2.167, 19.339], [7.923, 5.695, 15.727], [3.345, 4.509, 16.466], [8.81, 3.765, 18.02], [8.336, 9.406, 16.935], [8.122, 8.861, 20.635], [8.675, 9.176, 13.453], [7.729, 7.316, 13.219], [4.561, 8.089, 14.319], [1.847, 3.728, 20.394], [1.518, 8.815, 19.781], [7.785, 5.704, 17.58], [4.431, 4.242, 12.069], [2.724, 5.211, 13.395], [10.051, 8.989, 15.178], [7.29, 9.566, 12.061], [2.868, 3.422, 14.633], [1.284, 7.895, 16.926], [7.127, 8.324, 18.505], [6.66, 0.484, 17.395], [0.978, 6.857, 14.499], [5.886, 5.719, 12.933], [9.591, 9.287, 18.91], [9.411, 2.189, 13.593], [6.012, 6.789, 14.849], [10.113, 2.041, 19.434], [8.62, 2.766, 15.396]]}, "run_times": ["melt and quench of 2 cells with the learned potential PET-MAD, 64 runs (173 atoms): 2,969 to 5,810 s each on 4 vCPUs (AMD EPYC, Intel Xeon).", "r²SCAN relaxation in VASP, 127 runs (173 atoms): 1,730 to 6,597 s each on 16 vCPUs (AMD EPYC, Intel Xeon).", "HSE06 single point in VASP, 4 runs (173 atoms): 1,782 to 3,195 s each on 16 vCPUs (AMD EPYC, Intel Xeon).", "r²SCAN relaxation in VASP, with no result as it passed its time limit: 24,004 s on 16 vCPUs (Intel Xeon)."]}